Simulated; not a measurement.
{"formula": "CuAgAu2", "space_group": "P4/mmm", "property": "relaxed structure and formation energy", "method": {"name": "r²SCAN", "program": "dft", "known_error": "On alloys and other crystals with few anions or none in our tests, it missed measured formation enthalpies by 0.05 eV per atom and volumes by 1.5% on average. Its competing phases and elements may have used one too. Put on one zero, their energies agreed within 0.13 meV per atom in nine of ten, but about one magnetic run in fifty ended in another state."}, "notes": ["A learned potential took the relaxation's first steps, and DFT finished it. No distortion of lower symmetry was looked for, except any that an order of spins or orbitals brings, so the crystal may be unstable against one.", "The values with spin–orbit coupling rest on a further run, with no atom moved. All the others leave it out.", "The hull is built from a list of measured and predicted phases of these elements, in the same method. Most of those were relaxed by a learned potential and then loosely by DFT, which in a few left the potential's cell as it was.", "In our tests the cohesive energies of 22 transition metals missed by 0.4 eV per atom on average, and a compound carries its elements' errors in proportion.", "The states at the Fermi level are averaged over about 0.1 eV.", "The formation energy is relative to fcc Cu, fcc Ag and fcc Au.", "Our list of phases has no other structure of this formula, so none was compared."], "values": {"formation_energy_eV_per_atom": -0.07, "energy_above_hull_meV_per_atom": 0, "cohesive_energy_eV_per_atom": 3.47, "band_gap_eV": 0.0, "states_at_fermi_level_per_eV_per_atom": 0.27, "unenhanced_sommerfeld_coefficient_mJ_per_K2_per_mol_of_atoms": 0.63, "density_g_per_cm3": 14.72, "volume_Å3_per_atom": 15.95, "magnetic_order": "none", "formation_energy_with_spin_orbit_eV_per_atom": -0.075, "band_gap_with_spin_orbit_eV": 0.0, "states_at_fermi_level_with_spin_orbit_per_eV_per_atom": 0.28, "dimensions_of_bonding": 3, "is_polar": false, "nearest_neighbours_Å": {"Cu–Au": 2.68, "Ag–Ag": 2.89}, "neighbours": {"Cu": "8 Au at 2.68 Å and 4 Cu at 2.89 Å [cuboctahedron]", "Ag": "4 Ag at 2.89 Å and 8 Au at 2.92 Å [cuboctahedron]", "Au": "4 Cu at 2.68 Å, 4 Au at 2.89 Å and 4 Ag at 2.92 Å [cuboctahedron]"}, "shortest_distances_of_other_pairs_Å": {"Cu–Ag": 3.81}, "lowest_mixture_of_other_formulas": [{"formula": "Cu4AgAu5", "space_group": "P4/mmm", "share_of_atoms": 0.625, "formation_energy_eV_per_atom": -0.061, "structure_is_from": "Alexandria"}, {"formula": "AgAu", "space_group": "P4/mmm", "share_of_atoms": 0.375, "formation_energy_eV_per_atom": -0.079, "structure_is_by_analogy": true}], "energy_above_that_mixture_meV_per_atom": -2}, "structure": {"cell": {"a": 2.892, "c": 7.627}, "sites": [["Cu", "1a", 0, 0, 0], ["Ag", "1b", 0, 0, 0.5], ["Au", "2h", 0.5, 0.5, 0.2261]], "relaxed_in": "r²SCAN", "before_relaxation": {"source": "a calculated one from the Alexandria database", "space_group": "P4/mmm", "cell": {"a": 2.9, "c": 7.881}, "sites": [["Cu", "1a", 0, 0, 0], ["Ag", "1b", 0, 0, 0.5], ["Au", "2h", 0.5, 0.5, 0.2274]]}}, "notes_on_the_results": {"notes": ["The relaxed crystal is itself among the listed phases, one from Alexandria.", "No lower state came from starting with parallel spins."]}, "run_times": {"relaxation_and_ground_state": ["The learned potential PET-MAD, first guess at the structure, which DFT may not use (4 atoms): 10 s on 4 vCPUs (Intel Xeon).", "r²SCAN single point, 4 runs (4 atoms): from 7 s (486 k-points, light settings) to 9 s (128 k-points, spin-polarised) on 4 vCPUs (AMD EPYC), summing to 31 s.", "r²SCAN relaxation (4 atoms, 588 k-points, 5 steps): 11 s on 4 vCPUs (AMD EPYC).", "r²SCAN relaxation (4 atoms, 3,072 k-points, 8 steps): 23 s on 16 vCPUs (AMD EPYC).", "r²SCAN single point with band energies (4 atoms, 726 k-points, bands at 288 k-points): 13 s on 4 vCPUs (AMD EPYC).", "r²SCAN single point with density of states (4 atoms, 2,250 k-points): 15 s on 4 vCPUs (AMD EPYC).", "r²SCAN+SOC single point with density of states (4 atoms, 2,250 k-points): 20 s on 16 vCPUs (AMD EPYC).", "Together these used 17 vCPU-minutes."]}}